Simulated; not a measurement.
{"formula": "V3PdAg", "space_group": "I4mm", "property": "Bader charges", "method": {"name": "r²SCAN, with Bader's analysis of the density", "program": "our DFT code", "known_error": "In our tests on over 100 crystals, our DFT code's and VASP's mean charges of an element differed by 0.01 e in the median, and by about 0.3 e at most, in perchlorates, where our DFT code's match a calculation with all the electrons."}, "notes": ["Sites are numbered by element in the order of the structure's list, and are given only where an element's atoms differ by 0.05 e or more.", "A Bader charge is not an oxidation state: in a salt it's usually smaller, and in an alloy it also counts how the atoms share the space.", "Our own script averages the atoms' charges, and gives any maximum of the density on a bond between two like atoms of a non-metal or metalloid to those atoms.", "Electrons between the atoms, as in an electride, count as an atom's unless the density has a maximum there.", "The remaining notes are on the crystal's structure and ground state.", "r²SCAN can give a metal moments that are too large, or that the real one lacks, and can choose the wrong order.", "r²SCAN's large moments on V made several metals' volumes over 5% too large in our tests."], "structure": {"cell": {"a": 3.023, "c": 16.025}, "sites": [["V", "2a", 0, 0, 0], ["V", "2a", 0, 0, 0.1761], ["V", "2a", 0, 0, 0.5865], ["Pd", "2a", 0, 0, 0.7719], ["Ag", "2a", 0, 0, 0.3883]], "relaxed_in": "r²SCAN", "starting_structure": "a calculated one from the Open Quantum Materials Database"}, "values": {"mean_charges_e": {"V": 0.37, "Pd": -0.7, "Ag": -0.4}, "charges_of_unlike_sites_e": {"V1": 0.37, "V2": 0.57, "V3": 0.16}, "mean_basin_volumes_Å3": {"V": 12.4, "Pd": 17.9, "Ag": 18.0}}, "ground_state": {"method": "r²SCAN", "program": "our DFT code", "energy_above_hull_meV_per_atom": 72, "magnetic_order": "antiferromagnetic"}, "run_times": {"this_property": ["Our DFT code, r²SCAN single point with Bader charges (10 atoms, 576 k-points, spin-polarised): 1.8 min on 16 vCPUs (Intel Xeon)."]}}